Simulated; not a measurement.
{"material": "amorphous Si₈₉Mg₁₁ oxide", "nominal_atomic_percent": {"Mg": 3.81, "O": 65.4, "Si": 30.8}, "how_its_cells_were_made": "The learned potential PET-MAD-S 1.6 cooled 6 melts of about 101 atoms (starting temperature 4300 to 4500 K) at 95 to 99 K/ps, with its pressure corrected to DFT's, to 45% of their starting temperature, and then to 300 K in a few ps. VASP, in r²SCAN+rVV10 without spin, then relaxed each glass's atoms and volume at 0 K. Springs kept the hot anions from pairing. So fast a quench leaves more disorder than a real glass has, and the composition may really crystallise or unmix.", "cell": "Number 1 of 6. One cell's values scatter about the glass's.", "atoms_in_the_cell": {"Mg": 4, "O": 66, "Si": 31}, "structure": {"method": "A learned potential's quench, last relaxed in r²SCAN+rVV10 by our DFT code.", "cubic_cell_side_angstrom": 11.387, "positions_angstrom": {"Mg": [[1.15, 11.04, 4.5], [0.45, 2.41, 3.81], [6.33, 1.97, 10.62], [10.78, 7.01, 4.52]], "O": [[3.47, 2.94, 0.43], [1.47, 7.07, 10.9], [8.7, 6.71, 8.41], [7.69, 2.98, 11.33], [8.75, 3.21, 7.06], [6.41, 9.68, 1.77], [0.45, 0.25, 10.0], [4.42, 4.97, 2.52], [9.34, 1.75, 1.75], [2.3, 4.56, 10.02], [2.53, 1.94, 9.62], [11.13, 9.1, 10.47], [3.02, 4.99, 4.73], [0.49, 5.5, 5.0], [7.73, 10.34, 5.38], [8.2, 0.65, 7.35], [10.96, 2.85, 5.72], [2.47, 11.14, 8.28], [6.13, 6.91, 3.83], [10.38, 5.1, 7.19], [8.97, 10.91, 3.07], [2.26, 6.43, 6.77], [4.08, 9.96, 0.74], [1.55, 10.27, 0.51], [2.54, 7.98, 4.68], [4.39, 9.55, 9.04], [5.65, 7.27, 1.52], [10.19, 3.8, 0.32], [6.49, 5.11, 8.35], [4.75, 3.44, 9.71], [2.44, 9.89, 2.94], [10.58, 7.59, 6.54], [6.17, 4.81, 5.3], [6.21, 7.59, 8.81], [2.89, 0.76, 1.81], [9.2, 4.46, 4.77], [1.58, 1.48, 5.22], [4.82, 8.97, 3.56], [4.68, 6.96, 6.04], [10.43, 10.97, 0.82], [4.62, 2.97, 4.34], [6.8, 9.94, 7.92], [3.7, 5.91, 0.25], [6.65, 2.23, 5.86], [9.88, 6.33, 3.02], [3.15, 7.33, 2.3], [8.45, 4.14, 2.25], [1.82, 8.72, 8.96], [9.42, 9.78, 7.26], [7.7, 8.57, 3.4], [10.99, 3.89, 2.8], [9.89, 9.01, 4.67], [5.77, 0.48, 0.15], [6.38, 9.52, 10.59], [7.19, 6.87, 6.4], [2.5, 3.11, 2.92], [6.69, 2.47, 8.5], [4.76, 3.54, 7.04], [11.22, 6.93, 8.96], [0.7, 1.63, 7.8], [0.93, 2.41, 1.07], [3.24, 9.01, 6.84], [0.47, 10.01, 5.99], [1.2, 5.0, 0.97], [1.77, 3.79, 6.67], [11.33, 0.61, 3.17]], "Si": [[7.98, 10.48, 6.97], [1.52, 0.86, 8.95], [2.8, 10.57, 1.45], [3.31, 8.53, 3.37], [5.96, 9.16, 9.09], [3.21, 3.24, 10.24], [0.15, 10.52, 11.15], [10.03, 0.38, 2.2], [10.52, 9.23, 6.2], [2.49, 2.27, 1.51], [7.14, 6.57, 7.99], [3.21, 7.58, 6.11], [0.12, 3.84, 1.22], [5.64, 3.76, 8.37], [8.51, 9.73, 4.06], [6.04, 6.43, 5.31], [3.67, 4.06, 3.6], [1.01, 2.39, 6.42], [2.98, 9.61, 8.3], [9.84, 3.98, 6.16], [5.54, 3.38, 5.59], [1.8, 5.19, 5.8], [7.61, 2.11, 7.16], [5.7, 10.32, 0.48], [0.7, 7.97, 9.82], [4.33, 6.38, 1.68], [9.57, 4.81, 3.2], [6.18, 8.32, 2.76], [2.16, 5.68, 11.22], [10.19, 6.58, 7.79], [8.81, 3.13, 1.01]]}}, "density": {"method": "The volume that VASP's r²SCAN+rVV10 gave after the learned potential's quench.", "known_error": "It was 4% from the measured density (root mean square) in 45 oxide glasses and dense films.", "g_per_cm3": 2.28}, "thermal_conductivity": {"method": "Calculated by the harmonic theory of Allen and Feldman, in r²SCAN+rVV10 without spin, by our plane-wave PAW DFT code. That relaxed the cell's atoms again at its volume, to 0.003 eV/Å, and found its force constants by perturbation theory, at 500 eV and Γ. They were interpolated to 4×4×4 wavevectors, with the long-ranged forces of the Born charges. A mode's diffusivity sums its couplings to the others by the heat flux, and we gave that sum's delta function a Gaussian's standard deviation of 1.5 meV, which is four spacings of the lower half of the modes. The modes have Bose–Einstein statistics, and the structure is frozen at every temperature. Anharmonicity, the long free paths of sound waves, any electrons' heat and a film's interfaces are left out.", "known_error": "It usually reads low, and it failed its check on films. For about 55 bulk oxide glasses at room temperature, it gave a median 0.8 of the measured value, and 0.65 to 1.1 for eight in ten. About a quarter of those were measured as diffusivities, which we multiplied by our own heat capacities. For 19 oxide and nitride films the median was 0.8 too, but that range was 0.5 to 1.6, and it predicted the changes between one laboratory's films no better than assuming none. In–Zn and In–Ga–Zn oxides read 0.45 to 0.75, and no oxide of Hf or Zr could be checked. Other temperatures are nearly unchecked, and the cold values can be much lower still, as Si₃N₄'s was at 100 K.", "at_300_k_w_per_m_k": 0.925, "along_x_y_and_z_at_300_k_w_per_m_k": [0.813, 1.05, 0.913], "by_temperature_w_per_m_k": {"100 K": 0.456, "150 K": 0.638, "200 K": 0.765, "250 K": 0.856, "300 K": 0.925, "400 K": 1.02, "500 K": 1.08, "600 K": 1.12}}, "dielectric_response": {"method": "Perturbation theory in r²SCAN+rVV10 by our DFT code, on a shifted 2×2×2 mesh, with the ions' part from the harmonic modes at Γ. One soft mode can dominate that part in a cell.", "known_error": "These weren't themselves checked against measurements. In 356 oxide cells both constants were a median 2% above those of a method in VASP, whose static constant erred by about 25% against measured oxides. That one was 1.6 to 1.8 times too high for five of nine films with much La or Zr, and only 0.4 to 0.6 of the four highest measured constants, those of Nb₂O₅, SrTa₂O₆, LaLuO₃ and a bismuth borate.", "electronic_dielectric_constant": 2.19, "static_dielectric_constant": 4.4, "mean_born_charges_e": {"Mg": 1.98, "O": -1.61, "Si": 3.18}}, "run_times": ["r²SCAN+rVV10 relaxation, perturbation theory with a field and Allen–Feldman sums in our DFT code (101 atoms): 563 s on 16 vCPUs (AMD EPYC)."]}